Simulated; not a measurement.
{"formula": "AuInS2", "space_group": "Ibam", "property": "Mössbauer parameters", "of": {"nucleus": "197Au"}, "method": {"name": "r²SCAN+rVV10", "program": "dft", "known_error": "Those of linear gold(I) were 11 to 38% too small, and those of square-planar gold(III) up to 1.9 mm/s off, most of all where the measured one is near zero."}, "notes": ["Spin–orbit coupling is left out, which can move the gradients at and beside Au and In. In our tests it moved some heavy elements' by next to nothing, and Bi's in Bi₂Se₃ by over half.", "The remaining notes are on the crystal's structure and ground state.", "The gap in r²SCAN+rVV10 is typically 20 to 30% too narrow, by our tests."], "values": {"sites": {"Au": {"isomer_shift_mm_per_s": null, "quadrupole_splitting_mm_per_s": -5.32, "Vzz_1e21_V_per_m2": -50.1, "asymmetry": 0.05, "Vzz_axis": "towards a neighbouring S"}}}, "structure": {"cell": {"a": 6.471, "b": 8.847, "c": 6.653}, "sites": [["Au", "4c", 0, 0, 0], ["In", "4b", 0.5, 0, 0.25], ["S", "8j", 0.2056, 0.351, 0]], "relaxed_in": "r²SCAN+rVV10", "starting_structure": "a calculated one from the Alexandria database"}, "ground_state": {"method": "r²SCAN+rVV10", "program": "dft", "energy_above_hull_meV_per_atom": 29, "magnetic_order": "none"}, "notes_on_the_results": {"notes": ["The parameters are for atoms at rest. Velocities are for the γ ray of 77.3 keV. The splitting has the sign of eQVzz, for the ground level's tabulated quadrupole moment Q of +547 mb (Stone, IAEA, INDC(NDS)-0833, 2021).", "At Au the isomer shift comes out as +1.97 mm/s.", "By Löwdin's projections in the DFT code, Au's d orbitals hold 9.69 electrons, and dxy + dx²−y² − (dxz + dyz)/2 − dz² is +0.23, with z along the axis of Vzz. These counts move charge from anions to cations, so they compare only between sites with like neighbours, and to about 0.03 electron. A positive imbalance makes Vzz more positive, but uneven p orbitals, which aren't counted, often outweigh it.", "The isomer shift is against a source in Pt, from the density at the nucleus by a straight line that is fitted to the measured shifts of 12 sites. It misses those by nearly a fifth of their range, so the shift isn't given as a value.", "The remaining notes are on the crystal's structure and ground state.", "The crystal lies 29 meV per atom above another structure of this formula, one from OQMD in space group R-3m."]}, "run_times": {"this_property": ["r²SCAN+rVV10 single point with electric field gradients (8 atoms, 192 k-points): 24 s on 4 vCPUs (Intel Xeon).", "r²SCAN+rVV10 single point (8 atoms, 192 k-points): 14 s on 4 vCPUs (AMD EPYC).", "Together these used 2.5 vCPU-minutes."]}}